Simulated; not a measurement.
{"formula": "CdSnSCl2", "space_group": "Cmcm", "property": "band gap under pressure", "method": {"name": "r²SCAN+rVV10, from cells of slightly less and more volume with the shape and atoms relaxed, at 0 K", "program": "dft", "known_error": "In our tests of r²SCAN on nine mostly stiff crystals without moments, the gap's dE/d ln V was on average 1.0 eV from the measured one and its dE/dP 7 meV per GPa, though a soft crystal's error per GPa can be many times that."}, "notes": ["Its molecules, chains or layers are only weakly bound to one another, so the modulus, and any slope per GPa, is rough.", "The slopes leave out spin–orbit coupling, which can change them.", "The remaining notes are on the crystal's structure and ground state.", "The gap in r²SCAN+rVV10 is typically 20 to 30% too narrow, by our tests."], "values": {"gap_slope_with_pressure_meV_per_GPa": -41.2, "gap_slope_with_log_volume_eV": 1.16, "least_direct_gap_slope_with_log_volume_eV": 2.24, "hydrostatic_bulk_modulus_GPa": 28.2}, "structure": {"cell": {"a": 3.982, "b": 12.956, "c": 9.551}, "sites": [["Cd", "4a", 0, 0, 0], ["Sn", "4c", 0, 0.2957, 0.25], ["S", "4c", 0, 0.9309, 0.25], ["Cl", "8f", 0, 0.3602, 0.5431]], "relaxed_in": "r²SCAN+rVV10", "starting_structure": "a calculated one from the Open Quantum Materials Database"}, "ground_state": {"method": "r²SCAN+rVV10", "program": "dft", "energy_above_hull_meV_per_atom": 0, "band_gap_eV": 2.83, "band_gap_with_spin_orbit_eV": 2.82, "magnetic_order": "none"}, "notes_on_the_results": {"notes": ["With 2% less and more volume (steps of 0.02 in ln V), and the shape and atoms relaxed, the pressure changes by +0.62 and −0.51 GPa, which is a bulk modulus of 28.2 GPa. Each 1% of volume changes a by −0.02%, b by 0.66% and c by 0.36%.", "The r²SCAN+rVV10 gap changes by −23 meV when squeezed and by +23 meV when stretched, so dE/d ln V is 1.16 eV and dE/dP is −41.2 meV per GPa.", "The least direct gap changes by −43 meV when squeezed and by +47 meV when stretched, so its dE/d ln V is 2.24 eV and its dE/dP is −79.3 meV per GPa."]}, "run_times": {"this_property": ["r²SCAN+rVV10 relaxation in a fixed cell, 6 runs (10 atoms, 160 k-points): from 9 s (1 step) to 33 s (5 steps) on 16 vCPUs (Intel Xeon), summing to 1.9 min.", "r²SCAN+rVV10 single point with band energies, 3 runs (10 atoms, 48 k-points, bands at 28 k-points): 13 to 14 s each on 4 vCPUs (Intel Xeon), summing to 40 s.", "Together these used 34 vCPU-minutes."]}}